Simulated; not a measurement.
{"formula": "Cr3CAs", "space_group": "Cmcm", "property": "orbital make-up of the electronic states", "method": {"name": "r²SCAN, with Löwdin's projections of the states", "program": "our DFT code", "known_error": "In our tests on 61 crystals, our DFT code and VASP agreed within 0.05 eV on a centre and 1 point on a share nine times in ten, but another choice of orbitals often changes a share by 10 to 60% of itself, and typically moves a centre by 0.1 eV, or by 0.3 for an early metal's d and 0.7 for a metal's p."}, "notes": ["Our DFT code projects the states on free atoms' orbitals, made orthogonal by Löwdin's method, and our own script averages over energy, so counts and shares are approximate.", "A shell's centre is the mean energy of the middle 80% of its filled states, over all its element's atoms, and its marks are the means around their 10% and 90% points. Its count includes its share of the bonds, so a formally empty shell has one too.", "Energies are from the Fermi level, and states are counted down to −17 eV. A shell may have gaps between its marks, so its centre is a mean and needn't be a level. Weight in a distant band can pull a mark far out, and the centre too.", "Densities of states are of both spins, and are converged to about 5%, except beside narrow peaks and in dips. Those at the Fermi level are averaged over about 0.1 eV, so beside a steep edge they take in its tail.", "The rest of the states lies in shells that aren't named, such as most elements' outer s, or in no orbital, as between the atoms. Most metals' empty p shells aren't projected on, so their neighbours' counts and shares take in part of that weight.", "The remaining notes are on the crystal's structure and ground state.", "r²SCAN puts the magnetic metals Cr, Fe and Co too low in energy beside many of their compounds, so one that has been made can seem unstable, most of all where that element is among its competing phases.", "r²SCAN can give a metal moments that are too large, or that the real one lacks, and can choose the wrong order.", "r²SCAN's large moments on Cr made several metals' volumes over 5% too large in our tests."], "caution": "The crystal's structure or ground state is in some doubt; see the notes after the results.", "values": {"filled_shells": {"Cr 3d": {"electrons_per_atom": 5.0, "centre_eV": -2.54, "lower_mark_eV": -5.9, "upper_mark_eV": -0.8}, "C 2p": {"electrons_per_atom": 3.4, "centre_eV": -4.45, "lower_mark_eV": -6.2, "upper_mark_eV": -2.1}, "As 4s": {"electrons_per_atom": 1.5, "centre_eV": -12.18, "lower_mark_eV": -13.3, "upper_mark_eV": -8.3}, "As 4p": {"electrons_per_atom": 3.9, "centre_eV": -4.32, "lower_mark_eV": -6.4, "upper_mark_eV": -1.5}}, "states_at_the_fermi_level_per_eV_per_atom": 0.31, "mean_states_per_eV_per_atom_in_ranges_from_the_fermi_level": {"−1.5 to 0 eV": 0.7, "−0.3 to 0 eV": 0.38, "0 to 0.3 eV": 0.4, "0 to 1.5 eV": 0.66}, "shares_at_the_fermi_level_percent": {"Cr 3d": 83, "As 4p": 7, "C 2p": 6, "As 4s": 1, "the rest": 4}, "states_at_the_fermi_level_per_eV_per_atom_of_its_element": {"Cr 3d": 0.43, "C 2p": 0.089, "As 4s": 0.01, "As 4p": 0.1}}, "structure": {"cell": {"a": 3.228, "b": 10.407, "c": 7.49}, "sites": [["Cr", "4c", 0, 0.0579, 0.25], ["Cr", "8f", 0, 0.3804, 0.0621], ["C", "4a", 0, 0, 0], ["As", "4c", 0, 0.7413, 0.25]], "relaxed_in": "r²SCAN", "starting_structure": "a calculated one from the Materials Project"}, "ground_state": {"method": "r²SCAN", "program": "our DFT code", "energy_above_hull_meV_per_atom": 57, "magnetic_order": "ferrimagnetic"}, "notes_on_the_results": {"notes": ["Within 1.5 eV of the Fermi level the density of states, per eV and atom and averaged over about 0.1 eV, is highest (1.17) at −1.10 eV. It stays above half of that from −2.58 to −0.68 eV. Within 1.5 eV of the Fermi level it is lowest (0.30) at −0.05 eV.", "The remaining notes are on the crystal's structure and ground state.", "In its magnetic order, a distortion shifts atoms by up to 0.03 Å, which is averaged out in the structure that is given."]}, "run_times": {"this_property": ["Our DFT code, r²SCAN single point with density of states (10 atoms, 720 k-points, 3,969-point k-mesh for the density of states, spin-polarised): 83 s on 16 vCPUs (AMD EPYC)."]}}